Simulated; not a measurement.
{"formula": "ScFeAl", "space_group": "Amm2", "property": "plasma frequency and Fermi velocity", "method": {"name": "r²SCAN", "program": "The DFT code and BoltzTraP2 26.3.1", "known_error": "In our tests on 28 metals, its plasma frequencies missed the measured ones by 13% in the median and were mostly too high, most of all in the magnets Fe and FeSn, at 1.7 and 2.6 times the measured."}, "notes": ["BoltzTraP2 interpolated the bands from 475 irreducible k-points. The sums over the Fermi surface are at 300 K, without spin–orbit coupling. The plasma frequency is Drude's, unscreened. All electrons are taken to have one mean free path λ, which isn't calculated. Correlations that make electrons heavier are left out.", "These are the figures of the magnetic order that is given, and can change much with that order.", "The remaining notes are on the crystal's structure and ground state.", "r²SCAN puts the magnetic metals Cr, Fe and Co too low in energy beside many of their compounds, so one that has been made can seem unstable, most of all where that element is among its competing phases.", "r²SCAN can give a metal moments that are too large, or that the real one lacks, and can choose the wrong order."], "values": {"plasma_frequency_eV": 2.37, "rms_fermi_velocity_1e5_m_per_s": 3.06, "resistivity_times_mean_free_path_1e-16_ohm_m2": 29.3, "lowest_plasma_frequency_eV": 2.08, "highest_plasma_frequency_eV": 2.58, "resistivity_times_mean_free_path_along_best_axis_1e-16_ohm_m2": 24.4, "resistivity_times_mean_free_path_along_worst_axis_1e-16_ohm_m2": 40.8, "spin_polarisation_of_current_percent": 25}, "structure": {"cell": {"a": 8.438, "b": 5.202, "c": 8.866}, "sites": [["Sc", "4c", 0.176, 0, 0], ["Sc", "4c", 0.303, 0, 0.3369], ["Fe", "2a", 0, 0, 0.4978], ["Fe", "2b", 0.5, 0, 0.8374], ["Fe", "4d", 0, 0.2341, 0.2552], ["Al", "4c", 0.239, 0, 0.6767], ["Al", "4e", 0.5, 0.2463, 0.0823]], "relaxed_in": "r²SCAN", "starting_structure": "a calculated one from the Materials Project"}, "ground_state": {"method": "r²SCAN", "program": "dft", "energy_above_hull_meV_per_atom": 1, "magnetic_order": "ferromagnetic"}, "notes_on_the_results": {"notes": ["The plasma frequency is 2.58 eV along b, 2.41 along c and 2.08 along a, with a root mean square of 2.37.", "The resistivity times λ is 24.4 × 10⁻¹⁶ Ω m² along b, 27.2 along c and 40.8 along a, with a harmonic mean of 29.3.", "The mean plasma frequency is 1.87 eV for the majority spin and 1.45 eV for the minority spin, which add in squares. In these sums the two spins have 0.16 and 0.21 states per eV and atom, with root-mean-square velocities of 3.65 and 2.50 × 10⁵ m/s. With one relaxation time, the current's spin polarisation is 25%, in favour of the majority spin."]}, "run_times": {"this_property": ["r²SCAN single point with band energies, 5 runs (12 atoms, 500 k-points, spin-polarised): from 32 s (bands at 78 k-points) to 59 s (bands at 475 k-points) on 16 vCPUs (AMD EPYC), summing to 3.9 min.", "BoltzTraP2, band interpolation and Boltzmann transport, 3 runs (12 atoms, 14 bands): from 6 s (78 irreducible k-points) to 7 s (475 irreducible k-points) on 4 vCPUs (AMD EPYC), summing to 20 s.", "Together these used 63 vCPU-minutes."]}}